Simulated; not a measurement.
{"formula": "C11H11N3O", "space_group": "P-1", "property": "orbital make-up of the electronic states", "method": {"name": "r²SCAN+rVV10, with Löwdin's projections of the states", "program": "our DFT code", "known_error": "In our tests on 61 crystals, our DFT code and VASP agreed within 0.05 eV on a centre and 1 point on a share nine times in ten, but another choice of orbitals often changes a share by 10 to 60% of itself, and typically moves a centre by 0.1 eV, or by 0.3 for an early metal's d and 0.7 for a metal's p."}, "notes": ["Our DFT code projects the states on free atoms' orbitals, made orthogonal by Löwdin's method, and our own script averages over energy, so counts and shares are approximate.", "A shell's centre is the mean energy of the middle 80% of its filled states, over all its element's atoms, and its marks are the means around their 10% and 90% points. Its count includes its share of the bonds, so a formally empty shell has one too.", "What a shell has below the lowest energy that is counted, as in the 2s bands of N, O and F, is left out, so its count can be short.", "Energies are from the valence-band top, and states are counted down to −12 eV. A shell may have gaps between its marks, so its centre is a mean and needn't be a level. Weight in a distant band can pull a mark far out, and the centre too.", "The shares of the highest filled and the lowest empty state are means over any states that are degenerate with them. Those within 0.3 eV can differ, since a flatter band nearby can outweigh that state.", "The rest of the states lies in shells that aren't named, such as most elements' outer s, or in no orbital, as between the atoms.", "The remaining notes are on the crystal's structure and ground state.", "In a crystal of molecules, the gap in r²SCAN+rVV10 was typically 35 to 45% narrower than by G₀W₀ in our tests."], "values": {"filled_shells": {"C 2p": {"electrons_per_atom": 2.8, "centre_eV": -4.38, "lower_mark_eV": -8.9, "upper_mark_eV": -0.5}, "H 1s": {"electrons_per_atom": 0.6, "centre_eV": -5.71, "lower_mark_eV": -9.2, "upper_mark_eV": -2.8}, "O 2p": {"electrons_per_atom": 4.7, "centre_eV": -2.32, "lower_mark_eV": -6.0, "upper_mark_eV": -0.2}, "N 2p": {"electrons_per_atom": 3.5, "centre_eV": -4.3, "lower_mark_eV": -9.2, "upper_mark_eV": -0.4}}, "shares_within_0.3_eV_of_the_valence_band_top_percent": {"C 2p": 49, "O 2p": 27, "N 2p": 20, "H 1s": 1, "the rest": 2}, "shares_within_0.3_eV_of_the_conduction_band_bottom_percent": {"C 2p": 77, "O 2p": 8, "N 2p": 7, "H 1s": 1, "the rest": 6}, "shares_of_the_highest_filled_state_percent": {"C 2p": 70, "N 2p": 22, "O 2p": 5, "H 1s": 2, "the rest": 1}, "shares_of_the_lowest_empty_state_percent": {"C 2p": 77, "O 2p": 8, "N 2p": 6, "H 1s": 1, "the rest": 7}}, "structure": {"cell": {"a": 7.737, "b": 7.949, "c": 8.711, "alpha": 78.22, "beta": 74.02, "gamma": 68.42}, "sites": [["C", "2i", 0.0334, 0.25, 0.4222], ["C", "2i", 0.0481, 0.4106, 0.2984], ["C", "2i", 0.0851, 0.7097, 0.0761], ["C", "2i", 0.0903, 0.3189, 0.8722], ["C", "2i", 0.1083, 0.4677, 0.7597], ["C", "2i", 0.2239, 0.4384, 0.2425], ["C", "2i", 0.242, 0.5881, 0.1331], ["C", "2i", 0.2633, 0.1924, 0.9301], ["C", "2i", 0.2982, 0.7606, 0.4647], ["C", "2i", 0.3061, 0.8916, 0.6612], ["C", "2i", 0.4169, 0.8184, 0.5182], ["H", "2i", 0.0201, 0.2805, 0.5426], ["H", "2i", 0.1012, 0.8259, -0.0084], ["H", "2i", 0.1079, 0.0794, 0.1297], ["H", "2i", 0.1621, 0.1323, 0.3966], ["H", "2i", 0.2462, 0.4868, 0.7208], ["H", "2i", 0.3474, 0.3428, 0.2854], ["H", "2i", 0.3206, 0.6972, 0.3596], ["H", "2i", 0.3576, 0.9783, 0.094], ["H", "2i", 0.3445, 0.9524, 0.7414], ["H", "2i", 0.3782, 0.6111, 0.093], ["H", "2i", 0.439, 0.1896, 0.5412], ["O", "2i", 0.4238, 0.1984, 0.8566], ["N", "2i", 0.1295, 0.8012, 0.5719], ["N", "2i", 0.1312, 0.881, 0.6936], ["N", "2i", 0.2388, 0.0704, 0.0577]], "relaxed_in": "r²SCAN+rVV10", "starting_structure": "a measured one from the Crystallography Open Database"}, "ground_state": {"method": "r²SCAN+rVV10", "program": "our DFT code", "energy_above_hull_meV_per_atom": 191, "magnetic_order": "none"}, "run_times": {"this_property": ["Our DFT code, r²SCAN+rVV10 single point with density of states (52 atoms, 48 k-points, 448-point k-mesh for the density of states): 2.2 min on 16 vCPUs (Intel Xeon)."]}}